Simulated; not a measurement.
{"formula": "Y2Ni4CuGa3", "space_group": "P-4m2", "property": "Bader charges", "method": {"name": "r²SCAN, with Bader's analysis of the density", "program": "our DFT code", "known_error": "In our tests on over 100 crystals, our DFT code's and VASP's mean charges of an element differed by 0.01 e in the median, and by about 0.3 e at most, in perchlorates, where our DFT code's match a calculation with all the electrons."}, "notes": ["Sites are numbered by element in the order of the structure's list, and are given only where an element's atoms differ by 0.05 e or more.", "A Bader charge is not an oxidation state: in a salt it's usually smaller, and in an alloy it also counts how the atoms share the space.", "Our own script averages the atoms' charges, and gives any maximum of the density on a bond between two like atoms of a non-metal or metalloid to those atoms.", "Electrons between the atoms, as in an electride, count as an atom's unless the density has a maximum there."], "values": {"mean_charges_e": {"Y": 1.73, "Ni": -0.64, "Cu": -0.31, "Ga": -0.19}, "charges_of_unlike_sites_e": {"Ni1": -0.44, "Ni2": -0.44, "Ni3": -0.85, "Ga1": -0.05, "Ga2": -0.26}, "mean_basin_volumes_Å3": {"Y": 15.0, "Ni": 15.8, "Cu": 14.5, "Ga": 16.2}}, "structure": {"cell": {"a": 3.867, "c": 10.462}, "sites": [["Y", "2g", 0, 0.5, 0.2586], ["Ni", "1a", 0, 0, 0], ["Ni", "1b", 0.5, 0.5, 0], ["Ni", "2g", 0, 0.5, 0.6397], ["Cu", "1c", 0.5, 0.5, 0.5], ["Ga", "1d", 0, 0, 0.5], ["Ga", "2g", 0, 0.5, 0.868]], "relaxed_in": "r²SCAN", "starting_structure": "a calculated one from the Alexandria database"}, "ground_state": {"method": "r²SCAN", "program": "our DFT code", "energy_above_hull_meV_per_atom": 43, "magnetic_order": "none"}, "run_times": {"this_property": ["Our DFT code, r²SCAN single point with Bader charges (10 atoms, 588 k-points): 60 s on 4 vCPUs (AMD EPYC)."]}}